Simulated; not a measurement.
{"molecule": "Ru(dmpd)", "what": "The cross section and rate for the ionisation of (2,4-dimethylpentadienyl)ruthenium by electrons, with its polarisability, in the gas", "formula": "C7H11Ru", "ligands": {"dmpd": "2,4-dimethylpentadienyl"}, "about": "Each species is calculated as one molecule in vacuum, in its lowest form found. Molecules are chosen to fill series, and some have never been made.", "series": ["The ions of RuX, in the gas"], "method": {"structure": "The lowest form found of the neutral, a doublet, from starts that the learned potential OrbMol-v2 proposed. It was relaxed in ωB97X-D3(BJ), in PySCF.", "cross_section": "The binary-encounter-Bethe (BEB) model of Kim and Rudd (Phys. Rev. A 50, 3954), a formula with no fitted constant, on the binding and kinetic energies of Hartree–Fock orbitals from PySCF 2.15.1. Those are in def2-TZVP. The level with the largest share (82%) of the orbital that ωB97X-D3(BJ)'s ion lacks is moved to ωB97M-V's vertical ionisation energy, as is any that lies above that, and the others keep Hartree–Fock's energies, which are often too deep. The rates depend strongly on those levels, so they're rougher than the peak. It's the total over all the ions that a collision gives, but leaves out excitation followed by autoionisation. Orbitals of like energies are listed together. Atoms beyond Ne have that basis uncontracted, and SBKJC core potentials, after Huo and Kim (Chem. Phys. Lett. 319, 576). Ionisation from those cores is left out.", "on_G₀W₀'s_levels": "The same sum, on ωB97X-D3(BJ)'s orbitals in that basis, with their binding energies from PySCF's G₀W₀ (density-fitted, by analytic continuation), and with no level moved. Each estimates a band of the photoelectron spectrum, without spin–orbit coupling, though beyond about 20 eV a real band often breaks up into satellites. Levels that DFT puts deeper than 40 eV only keep DFT's energies, and are marked so. A level's make-up is Löwdin's, in the free atoms' orbitals. Each spin has levels of its own, which only roughly stand for the ion's multiplets.", "dipole_and_polarisability": "ωB97M-V without its VV10 term, in PySCF, with all electrons in x2c-TZVPPall and diffuse functions. The polarisability is the electronic part alone, from the dipole in small static fields."}, "checks_against_measurements": ["On 1 measured peak cross section of a transition metal's compound, BEB on Hartree–Fock's levels is off by 0.30 Å² (2.0%), but that is too few to judge. BEB on G₀W₀'s levels is off by 9.7%.", "The rates, and the cross sections away from the peak, aren't checked.", "On 23 measured first photoelectron bands of transition metals' compounds (mostly closed shells), G₀W₀ is off by a mean of 0.25 eV (2.6%) and at most 0.7 eV, which passes the limit of 5% that was set beforehand. Their deeper levels aren't checked.", "On 16 measured polarisabilities (of hydrides, halides, three metallocenes and OsO4), ωB97M-V is off by a mean of 0.31 Å³ (3.6%), which passes the limit of 6% that was set beforehand, as do its trends. It had no case like this one, so this counts as unchecked."], "vertical_ionisation_energy_eV": {"ωB97M-V": 5.71, "PBE0-D3(BJ)": 5.71, "r²SCAN-D4": 5.7, "B2GP-PLYP-D3(BJ)": 5.64, "CCSD(T)": 5.68}, "Hartree–Fock_orbitals_[binding_eV,kinetic_eV,electrons]": [[6.5, 38.8, 1, "moved to the ionisation energy"], [8.5, 51.8, 1], [8.9, 46.6, 2], [8.9, 55.5, 1], [9.4, 58.3, 1], [9.7, 58.7, 1], [10.1, 54.2, 1], [10.2, 42.0, 1], [10.2, 65.0, 1], [11.1, 50.6, 1], [11.8, 30.3, 2], [13.0, 34.5, 2], [13.8, 33.7, 3], [14.0, 34.6, 1], [14.3, 29.2, 2], [15.1, 30.4, 3], [15.4, 25.9, 1], [15.5, 29.1, 2], [15.8, 26.8, 2], [16.5, 29.8, 2], [17.4, 28.6, 2], [18.8, 32.1, 2], [21.0, 37.1, 2], [24.9, 37.4, 4], [25.5, 36.2, 2], [28.6, 38.3, 2], [30.3, 39.0, 2], [57.3, 59.5, 2], [58.4, 59.5, 2], [59.8, 59.4, 2], [85.8, 37.0, 2], [305.5, 435.9, 14]], "BEB_cross_section_Å²": {"8 eV": 0.498, "10 eV": 1.24, "12 eV": 2.59, "15 eV": 5.01, "20 eV": 9.93, "30 eV": 16.9, "50 eV": 22.6, "70 eV": 23.7, "100 eV": 23.0, "200 eV": 18.2, "500 eV": 10.7, "1000 eV": 6.5}, "its_peak": {"eV": 72, "Å²": 23.7}, "BEB_rate_coefficient_for_Maxwellian_electrons_m³_per_s": {"kT = 2 eV": {"value": 1.8e-15, "with_the_methods'_highest_and_lowest_ionisation_energies": [1.8e-15, 1.8e-15]}, "kT = 3 eV": {"value": 8.7e-15, "with_the_methods'_highest_and_lowest_ionisation_energies": [8.7e-15, 8.9e-15]}, "kT = 5 eV": {"value": 4.2e-14, "with_the_methods'_highest_and_lowest_ionisation_energies": [4.2e-14, 4.2e-14]}, "kT = 10 eV": {"value": 1.8e-13, "with_the_methods'_highest_and_lowest_ionisation_energies": [1.8e-13, 1.8e-13]}}, "on_G₀W₀'s_levels": {"G₀W₀_levels_[binding_eV,kinetic_eV,electrons,make-up]": [[5.7, 48.2, 1, "45% Ru 4d, 43% C 2p"], [6.7, 61.0, 1, "88% Ru 4d"], [7.1, 62.7, 2, "90% Ru 4d"], [7.4, 63.7, 1, "90% Ru 4d"], [7.7, 53.5, 1, "70% Ru 4d, 26% C 2p"], [8.0, 54.1, 1, "70% Ru 4d, 25% C 2p"], [8.8, 39.3, 1, "67% C 2p, 27% Ru 4d"], [9.1, 44.0, 1, "56% C 2p, 38% Ru 4d"], [9.5, 40.3, 1, "70% C 2p, 20% Ru 4d"], [9.7, 44.5, 1, "61% C 2p, 29% Ru 4d"], [11.0, 30.9, 2, "78% C 2p"], [12.0, 35.3, 2, "70% C 2p, 25% H 1s"], [12.7, 34.5, 4, "66% C 2p, 28% H 1s"], [13.4, 29.5, 2, "60% C 2p, 36% H 1s"], [14.0, 31.3, 4, "66% C 2p, 26% H 1s"], [14.5, 27.3, 4, "68% C 2p, 24% H 1s"], [15.1, 30.2, 2, "68% C 2p, 24% H 1s"], [15.8, 28.5, 2, "66% C 2p, 22% H 1s"], [16.9, 32.4, 2, "46% C 2p, 30% H 1s"], [18.5, 37.9, 2, "48% C 2p, 27% C 2s"], [21.6, 38.3, 4, "46% C 2s, 26% C 2p"], [22.3, 36.9, 2, "46% C 2s, 27% H 1s"], [24.4, 39.1, 2, "62% C 2s, 20% C 2p"], [25.7, 39.7, 2, "70% C 2s"], [51.2, 59.9, 4, "98% Ru 4p", "DFT's"], [52.1, 59.8, 2, "98% Ru 4p", "DFT's"], [74.9, 37.3, 2, "96% Ru 4s", "DFT's"], [279.5, 435.5, 14, "99% C 1s", "DFT's"]], "BEB_cross_section_Å²": {"8 eV": 0.783, "10 eV": 2.38, "12 eV": 4.26, "15 eV": 7.62, "20 eV": 13.6, "30 eV": 21.6, "50 eV": 27.5, "70 eV": 28.4, "100 eV": 27.2, "200 eV": 21.3, "500 eV": 12.4, "1000 eV": 7.48}, "its_peak": {"eV": 68, "Å²": 28.4}, "BEB_rate_coefficient_for_Maxwellian_electrons_m³_per_s": {"kT = 2 eV": 2.8e-15, "kT = 3 eV": 1.3e-14, "kT = 5 eV": 5.9e-14, "kT = 10 eV": 2.4e-13}, "agreement": "Its first level, at 5.72 eV, is within 1% of ωB97M-V's vertical ionisation energy without its spin–orbit shift. Its peak is 20% above that on Hartree–Fock's levels, and its rate at kT = 3 eV is 53% above theirs."}, "in_ωB97M-V": {"dipole_moment_D": 1.79, "mean_polarisability_Å³": 18.3}, "atoms_in_ωB97X-D3(BJ)_Å": "Ru 0.000 0.000 0.000; C -1.080 0.709 1.744; C -1.687 1.098 0.508; C -3.092 0.618 0.194; C -1.012 1.791 -0.580; C 0.386 1.997 -0.730; C 0.936 2.443 -2.064; C 1.252 1.597 0.360; H -1.705 0.080 2.388; H -0.419 1.375 2.303; H -3.351 -0.260 0.805; H -3.823 1.411 0.426; H -3.212 0.352 -0.868; H -1.615 1.941 -1.482; H 1.884 1.927 -2.284; H 1.151 3.526 -2.051; H 0.233 2.245 -2.888; H 1.123 2.029 1.359; H 2.314 1.500 0.087", "run_times": ["ωB97X-D3(BJ) relaxations of a neutral species, with its vibrations, and its single points in four functionals and with spin–orbit coupling, and its ions at that structure, its Hartree–Fock orbitals and its dipole in small fields, in PySCF (19 atoms): 2,824 s on 8 vCPUs (Intel Xeon).", "ωB97X-D3(BJ) single points of a neutral and its cation, with the neutral's Hartree–Fock orbitals and G0W0 levels, in PySCF (19 atoms): 239 s on 8 vCPUs (Intel Xeon)."]}